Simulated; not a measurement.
{"formula": "InMo3Se3", "space_group": "P6_3/m", "property": "electric field gradients and quadrupole couplings", "method": {"name": "r²SCAN", "program": "dft", "known_error": "These runs use's own PAW data, which differ from the ground state's."}, "notes": ["The gradients are for atoms at rest. Vzz is the tensor's principal value of largest size. A coupling is the size of eQVzz/h, for the isotope's tabulated quadrupole moment Q (Stone, IAEA, INDC(NDS)-0833, 2021).", "Spin–orbit coupling is left out, which can move the gradients at and beside In. In our tests it moved some heavy elements' by next to nothing, and Bi's in Bi₂Se₃ by over half."], "caution": "Some of these results are doubtful; see the notes after them.", "values": {"sites": {"In": {"Vzz_1e21_V_per_m2": 1.11, "asymmetry": 0.0, "Vzz_axis": "along c", "isotope": "115In", "quadrupole_coupling_size_MHz": 20.8, "highest_NQR_line_MHz": 3.46}, "Mo": {"Vzz_1e21_V_per_m2": -6.5, "asymmetry": 0.79, "isotope": "95Mo", "quadrupole_coupling_size_MHz": 3.46, "highest_NQR_line_MHz": 0.947}, "Se": {"Vzz_1e21_V_per_m2": -7.68, "asymmetry": 0.75}}}, "structure": {"cell": {"a": 9.049, "c": 4.494}, "sites": [["In", "2c", "1/3", "2/3", 0.25], ["Mo", "6h", 0.0324, 0.182, 0.25], ["Se", "6h", 0.3642, 0.2972, 0.25]], "relaxed_in": "r²SCAN", "starting_structure": "a calculated one from the Materials Project"}, "ground_state": {"method": "r²SCAN", "program": "dft", "energy_above_hull_meV_per_atom": 0, "magnetic_order": "none"}, "notes_on_the_results": {"notes": ["At In, a coarser mesh of k-points changes the gradient by 11%.", "By Löwdin's projections in the DFT code, In's p orbital along the axis of Vzz holds 0.29 electrons, and the two across it 0.33 each on average. These counts move charge from anions to cations, so they compare only between sites with like neighbours, and to about 0.03 electron. In our tests an imbalance of under 0.2 electron followed the gradient poorly.", "At Mo and Se, a coarser mesh of k-points may change the gradient by up to a quarter, or by 0.04 × 10²¹ V/m² where it is small.", "The remaining notes are on the crystal's structure and ground state.", "The ground state's bands, in r²SCAN, touch or overlap only slightly, and that functional can close a real gap."]}, "run_times": {"this_property": ["r²SCAN single point with electric field gradients (14 atoms, 686 k-points): 97 s on 4 vCPUs (Intel Xeon).", "r²SCAN single point with electric field gradients on a coarser k-mesh as a check (14 atoms, 396 k-points): 1.7 min on 4 vCPUs (Intel Xeon).", "r²SCAN single point (14 atoms, 144 k-points): 19 s on 4 vCPUs (AMD EPYC).", "Together these used 14 vCPU-minutes."]}}